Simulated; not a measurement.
{"reaction": "YCl2 → YCl + Cl", "what": "Loss of Cl from yttrium dichloride as a radical, in the gas", "about": "Each species is calculated as one uncharged molecule in vacuum, in its lowest form found, whatever its form in a real solid, liquid or vapour. Molecules are chosen to fill series, and some have never been made.", "series": ["Loss of Cl from MCl2 as a radical, in the gas", "Loss of X from YX2 as a radical, in the gas", "Loss of Cl from YClₙ as a radical, in the gas"], "method": {"program": "The DFT code, in Gaussian basis sets, with all electrons and scalar relativity (X2C).", "structures": "Shapes, conformers and spins were searched with the learned potential OrbMol-v2. The lowest few of each spin were then relaxed in PBE0-D3(BJ), which also gave the harmonic vibrations. That used x2c-TZVPPall on C and H, and the energies' basis on other atoms.", "energies": "Single points on those structures, each with a search for lower electronic states, in x2c-TZVPPall (quadruple zeta from K on) with added diffuse functions, and with no counterpoise correction. Open shells are unrestricted, and so is a singlet where that lowers it. Each species has the spin that is lowest in ωB97M-V, which is the main method. ωB97M(2) is a double hybrid. Its second-order term can fail badly for a partly filled d shell, above all in the first row.", "CCSD(T)": "On restricted Hartree–Fock orbitals, in x2c-TZVPPall, plus MP2's change on going to x2c-QZVPPall with added diffuse functions. Hf to Hg instead have cc-pwCVTZ-PP and cc-pwCVQZ-PP, with core potentials. The valence is correlated, with any shells just under it, and the rest is frozen. It isn't extrapolated to a complete basis.", "thermal_terms": "An ideal gas at 1 bar, of rigid rotors with PBE0-D3(BJ)'s unscaled harmonic vibrations. The entropy of modes under about 100 cm⁻¹ is damped by Grimme's formula. Only one conformer counts, so entropies and free energies of floppy molecules are rough. All the methods share these terms, and the spin–orbit shift.", "charges_and_bond_orders": "Intrinsic charges and spin populations come from the DFT code's own form of intrinsic atomic orbitals, and bond orders are Wiberg–Mayer indices in similar orbitals.", "spin_orbit_coupling": "Its shift is that of self-consistent two-component PBE0, in a triple-zeta basis with spin–orbit core potentials on heavy atoms. A light degenerate radical has its first-order lowering instead, and a free F, Cl or Br atom has its hydride's shift plus that lowering (an atom's from the DFT code's built-in PBE atom)."}, "check_against_measurements": "This reaction counts as unchecked, as the check had too few cases like it. On 30 measured transition metals' bond enthalpies (nearly all to F, Cl or methyl, and none of them to Zr or Hf), ωB97M-V is off by a mean of 18 kJ/mol (4.8%), and passes the marks that were set beforehand.", "check_of_the_search": "Of 139 random reactions that were searched again, with 2.5 times the effort and other random starts, 0 of 263 species and 2 of 32 saddles came out over 4 kJ/mol lower. The largest fall in a barrier was 41 kJ/mol (13%). The reaction enthalpies moved by a mean of 0.1 kJ/mol (0.04%). That leaves out 1 whose repeat hadn't ended.", "products_less_reactants": {"enthalpy_at_298_K_kJ_per_mol": {"ωB97M-V": 474.3, "PBE0-D3(BJ)": 493.7, "r²SCAN-D4": 501.2, "ωB97M(2)": 477.6, "CCSD(T)": 461.0}, "agreement": "The 5 values agree on its sign. They span 40 kJ/mol, or 8% of ωB97M-V's.", "its_parts_kJ_per_mol": {"ωB97M-V electronic energy": 479.0, "spin–orbit shift": -4.2, "PBE0-D3(BJ) zero-point energy": -2.5, "heating to 298 K": 2.0}, "PBE0-D3(BJ)_entropy_at_298_K_J_per_mol_K": 100, "ωB97M-V_Gibbs_energy_at_1_bar_kJ_per_mol": {"298 K": 445, "500 K": 423, "700 K": 402}, "D3(BJ)_dispersion's_part_of_PBE0's_value_kJ_per_mol": 4.1}, "the_broken_bond_in_PBE0-D3(BJ)": {"ligand": "Cl", "distances_Å": {"Y–Cl": 2.416}, "bond_order": 1.0, "relaxed_force_constant_N_per_m": 193, "ligand's_intrinsic_charge_e": -0.42, "ligand's_Bader_charge_e": -0.74, "electronic_energy_to_part_the_unrelaxed_fragments_kJ_per_mol": 497, "their_relaxation_afterwards_kJ_per_mol": {"the rest": -1, "the ligand": 0}}, "ceilings_on_the_rate": {"method": "A rough ceiling, as no path was searched: the equilibrium constant, times the rate at which the two products would rejoin if every collision of hard spheres 5 Å across did so, and at most kT/h. A barrier to rejoining, a change of spin or the need to line up makes the real rate lower, perhaps by powers of ten. It's the forward rate alone, in the high-pressure limit, so a small molecule at a reactor's pressure can be far slower, and a surface far faster. The rates aren't checked against measurements, and an error of 10 kJ/mol changes one 8-fold at 300 °C. The methods share their entropies, whose error can be tenfold too, and isn't in the spread.", "200 °C": {"log10_of_the_rate_per_s": {"ωB97M-V": -37.2, "PBE0-D3(BJ)": -39.3, "r²SCAN-D4": -40.2, "ωB97M(2)": -37.6, "CCSD(T)": -35.7}, "spread_across_methods_in_powers_of_ten": 4.4, "in_ωB97M-V": {"set_by": "the products' parting", "ΔH_kJ_per_mol": 475, "log10_of_the_prefactor_of_exp(−ΔH/RT)_per_s": 15.2}}, "300 °C": {"log10_of_the_rate_per_s": {"ωB97M-V": -28.0, "PBE0-D3(BJ)": -29.8, "r²SCAN-D4": -30.5, "ωB97M(2)": -28.3, "CCSD(T)": -26.8}, "spread_across_methods_in_powers_of_ten": 3.7, "in_ωB97M-V": {"set_by": "the products' parting", "ΔH_kJ_per_mol": 475, "log10_of_the_prefactor_of_exp(−ΔH/RT)_per_s": 15.2}}, "400 °C": {"log10_of_the_rate_per_s": {"ωB97M-V": -21.6, "PBE0-D3(BJ)": -23.1, "r²SCAN-D4": -23.7, "ωB97M(2)": -21.9, "CCSD(T)": -20.6}, "spread_across_methods_in_powers_of_ten": 3.1, "in_ωB97M-V": {"set_by": "the products' parting", "ΔH_kJ_per_mol": 475, "log10_of_the_prefactor_of_exp(−ΔH/RT)_per_s": 15.3}}}, "species": [{"species": "YCl2", "name": "yttrium dichloride", "formula": "Cl2Y", "spin": "doublet", "⟨S²⟩_in_ωB97M-V": 0.75, "starts_relaxed": {"by the learned potential": 8, "by DFT, until clearly higher": 3}, "in_PBE0-D3(BJ)": {"bonds_to_the_centre": [{"ligand": "Cl", "count": 2, "distances_Å": {"Y–Cl": 2.416}, "bond_order": 1.0, "relaxed_force_constant_N_per_m": 193, "ligand's_intrinsic_charge_e": -0.42}], "angles_degrees": {"Cl–Y–Cl": [125]}, "centre's_charge_e": {"intrinsic": 0.84, "Bader": 1.48}, "centre's_intrinsic_spin_population": 1.0, "dipole_moment_D": 3.05, "highest_filled_level_eV": -5.04, "orbital_gap_eV": 2.55, "zero_point_energy_kJ_per_mol": 4.7, "entropy_at_298_K_J_per_mol_K": 309, "strongest_harmonic_infrared_bands_[cm⁻¹,km/mol]": [[350, 23], [376, 106]], "atoms_Å": "Y 0.000 0.000 0.000; Cl 2.415 -0.073 0.029; Cl -1.364 0.538 -1.920"}}, {"species": "YCl", "name": "yttrium monochloride", "formula": "ClY", "spin": "singlet", "spins_tried": ["singlet", "triplet"], "electronic_energies_of_other_low_spins_over_this_one_kJ_per_mol": {"triplet": {"ωB97M-V": 70.5, "PBE0-D3(BJ)": 37.0, "r²SCAN-D4": 24.7, "ωB97M(2)": 70.3}}, "starts_relaxed": {"by the learned potential": 18, "by DFT, until clearly higher": 2}, "in_PBE0-D3(BJ)": {"bonds_to_the_centre": [{"ligand": "Cl", "count": 1, "distances_Å": {"Y–Cl": 2.382}, "bond_order": 1.13, "relaxed_force_constant_N_per_m": 207, "ligand's_intrinsic_charge_e": -0.37}], "centre's_charge_e": {"intrinsic": 0.37, "Bader": 0.73}, "dipole_moment_D": 2.82, "highest_filled_level_eV": -4.81, "orbital_gap_eV": 2.87, "zero_point_energy_kJ_per_mol": 2.2, "entropy_at_298_K_J_per_mol_K": 244, "strongest_harmonic_infrared_bands_[cm⁻¹,km/mol]": [[372, 49]], "atoms_Å": "Y 0.000 0.000 0.000; Cl 0.325 0.825 2.210"}}, {"species": "Cl", "name": "chlorine atom", "formula": "Cl", "smiles": "[Cl]", "spin": "doublet", "⟨S²⟩_in_ωB97M-V": 0.752}], "run_times": ["search over shapes, conformers and spins, with the learned potential OrbMol-v2, 2 runs (2 to 3 atoms): 7 to 12 s each on 4 vCPUs (AMD EPYC).", "PBE0-D3(BJ) relaxations and vibrations, in the DFT code, 3 runs (1 to 3 atoms): 5 to 136 s each on 4 vCPUs (AMD EPYC, Intel Xeon).", "single points in four functionals, with PBE0's charges and bond orders, in the DFT code, 4 runs (1 to 3 atoms): 7 to 101 s each on 4 vCPUs (AMD EPYC, Intel Xeon).", "PBE0 single points without and with spin–orbit coupling, in the DFT code, 3 runs (2 to 3 atoms): 3 to 26 s each on 4 vCPUs (AMD EPYC).", "CCSD(T) in a triple-zeta basis, and MP2 in a quadruple-zeta one, in the DFT code (3 atoms): 43 s on 8 vCPUs (AMD EPYC).", "CCSD(T) in a triple-zeta basis, and MP2 in a quadruple-zeta one, in the DFT code, 2 runs (1 to 2 atoms): 4 to 12 s each on 4 vCPUs (AMD EPYC).", "PBE0-D3(BJ) single points of the two unrelaxed fragments, in the DFT code (2 atoms): 21 s on 4 vCPUs (AMD EPYC)."]}